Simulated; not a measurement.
{"material": "amorphous Sb₃₆Ge₁₇Te₄₇", "family": "selector and phase-change alloys", "design": {"base": "Te", "second": "Sb", "second_percent": 36, "third": "Ge", "third_percent": 17, "fourth": null, "fourth_percent": 0}, "nominal_atomic_percent": {"Ge": 17.0, "Sb": 36.0, "Te": 47.0}, "method": "One cell of this glass, which learned potentials quenched from the melt and DFT then relaxed. One cell's values scatter about the glass's. The melts were cooled under a load, which was chosen to bring six trial glasses near their measured densities. So fast a quench leaves more disorder than a real glass has, and the composition may really crystallise or unmix. VASP then calculated the cells in r²SCAN+rVV10 at one k-point, without spin. A cell counts as relaxed if no force is over 0.15 eV/Å. A learned potential proposes how the ions follow a strain or a field, and directions in which it slides are pinned. That can leave one cell's modulus a fifth too high. The moduli are Voigt's averages, an upper bound. Neighbours are counted within 0.4 Å of the sum of their covalent radii but not across four-membered rings, and their means are over the atoms. The mean bond length averages each kind of bond's median. The formation energy is from the elements' crystals and molecules, whose runs had their own cutoff and k-meshes, with no correction. The electrons' responses are plain r²SCAN's. The spectrum is of independent electrons on a finer mesh, with the empty bands raised by HSE06's shift. Tauc's line is fitted where α is 100,000 to 400,000 per cm. The index is at 1550 nm, from that spectrum alone. The index leaves out the defects' absorption, below the Tauc gap or under 0.25 eV in r²SCAN. A nearly gapless cell's index can be a fifth from the others'.", "check_against_measurements": {"summary": "Against measurements on chalcogenide films and glasses, this method's mean error, and its root-mean-square error in a change, were: density 3% low and 4% (32 cases, and 1 with no value); Young's modulus 14% low and 20% (32 cases); index 7% high and 11% (18 cases); dielectric constant κ 4% high and 24% (8 cases, and 2 with no value); Tauc gap 22% low and 29% (27 cases). Over amorphous materials of all sorts, they were 1% high and 2% for 50 bond lengths, and 1% high and 13% for 53 coordination numbers. Between like materials the Tauc gap did no better than predicting no change. There were too few cases to judge dielectric constant κ. No formation energy or thermal conductivity was compared.", "properties": {"density": {"bar": "met", "least_change_taken_as_resolved": "10%"}, "Young's modulus": {"bar": "missed, with an error in a change of 20%, against a bar of 13% and 44% for predicting no change", "least_change_taken_as_resolved": "22%"}, "refractive index": {"bar": "missed, with an error in a change of 11%, against a bar of 3.5% and 22% for predicting no change", "least_change_taken_as_resolved": "13%"}, "mean bond length": {"bar": "missed, with an error in a change of 2.7% among films, against a bar of 2% and 22% for predicting no change", "least_change_taken_as_resolved": "4%"}, "mean coordination number": {"bar": "missed, with an error in a change of 13% (15% among films), against a bar of 10% and 69% for predicting no change", "least_change_taken_as_resolved": "17%"}}, "failed": {"Tauc gap, between like materials": "an error in a change of 29%, against a bar of 9% and 24% for predicting no change"}}, "atoms_in_the_cell": {"Ge": 17, "Sb": 36, "Te": 47}, "density_g_per_cm3": 5.744, "youngs_modulus_gpa": 25.643, "mean_coordination": 2.74, "mean_bond_length_angstrom": 2.813, "formation_energy_ev_per_atom": 0.036, "bulk_modulus_gpa": 17.823, "shear_modulus_gpa": 10.174, "failures": [], "structure_from_the_learned_potential": {"cubic_cell_side_angstrom": 14.75, "positions_angstrom": {"Ge": [[12.899, 4.159, 0.459], [5.871, 4.745, 0.785], [7.123, 6.452, 9.73], [4.387, 3.083, 1.723], [10.985, 0.772, 0.965], [2.739, 10.148, 11.147], [3.76, 13.8, 11.109], [4.975, 13.234, 1.847], [5.602, 5.827, 13.305], [9.41, 10.331, 13.692], [11.032, 4.532, 13.672], [10.693, 10.895, 5.245], [13.479, 11.936, 2.973], [8.911, 7.174, 11.396], [13.337, 7.954, 6.484], [7.781, 7.036, 13.584], [3.842, 6.82, 7.247]], "Sb": [[13.868, 3.724, 10.739], [11.366, 7.92, 2.356], [1.467, 2.25, 9.788], [11.997, 3.669, 6.861], [6.827, 0.394, 1.18], [3.808, 1.489, 14.368], [9.818, 9.659, 11.12], [6.956, 13.606, 4.861], [5.436, 1.889, 3.908], [14.195, 13.237, 10.214], [12.578, 0.151, 12.004], [3.665, 3.124, 5.895], [5.911, 12.879, 12.564], [9.234, 14.712, 3.257], [8.063, 3.278, 1.186], [7.162, 10.443, 10.165], [1.055, 8.536, 9.541], [5.48, 3.72, 8.055], [1.164, 13.598, 0.193], [9.903, 14.308, 7.874], [13.196, 7.611, 12.928], [3.063, 7.127, 2.381], [10.525, 12.908, 11.456], [6.402, 0.919, 13.164], [0.345, 8.906, 14.708], [13.497, 9.71, 10.935], [13.521, 0.577, 3.92], [9.641, 7.005, 6.024], [11.054, 5.57, 11.236], [9.443, 3.298, 10.445], [2.927, 13.245, 3.724], [14.497, 0.553, 8.128], [4.526, 9.265, 8.102], [1.488, 4.993, 14.203], [1.742, 9.595, 5.112], [5.394, 14.228, 7.708]], "Te": [[8.393, 14.352, 10.41], [14.297, 12.987, 5.331], [8.483, 12.022, 6.638], [10.961, 0.873, 5.341], [4.928, 1.123, 9.986], [10.506, 12.242, 2.805], [0.595, 6.071, 11.646], [9.095, 9.052, 3.975], [11.976, 1.627, 9.164], [1.619, 0.656, 2.459], [7.859, 3.335, 3.988], [3.315, 5.285, 9.252], [11.726, 2.938, 2.394], [11.038, 8.746, 7.726], [3.419, 3.641, 12.58], [2.23, 4.381, 2.449], [9.159, 4.585, 7.95], [0.203, 10.288, 7.435], [4.087, 11.935, 14.479], [7.32, 8.718, 7.838], [11.887, 5.831, 4.751], [6.658, 11.553, 2.855], [6.818, 4.096, 11.578], [7.451, 9.235, 0.172], [1.489, 11.353, 1.987], [1.46, 0.226, 11.853], [9.017, 12.876, 14.059], [2.965, 0.369, 6.487], [13.287, 9.348, 3.947], [0.562, 11.08, 12.723], [1.773, 6.817, 5.623], [5.836, 6.781, 2.437], [14.613, 2.578, 14.105], [13.96, 5.179, 8.256], [2.983, 7.773, 14.285], [11.806, 12.302, 8.688], [5.59, 8.33, 11.237], [12.972, 13.732, 0.004], [2.831, 12.158, 9.324], [7.331, 1.357, 6.933], [4.434, 10.296, 5.455], [13.955, 6.299, 1.523], [9.493, 5.863, 0.585], [5.772, 5.649, 5.917], [10.159, 2.075, 13.431], [14.546, 2.639, 5.578], [11.76, 9.822, 0.131]]}}, "structure_relaxed_by_dft": {"cubic_cell_side_angstrom": 14.975, "positions_angstrom": {"Ge": [[13.115, 4.228, 0.479], [6.077, 4.67, 0.724], [7.635, 6.755, 10.184], [4.549, 3.091, 1.749], [11.047, 0.75, 0.918], [2.995, 10.459, 10.923], [3.688, 14.115, 11.134], [4.871, 13.715, 2.003], [5.735, 5.869, 13.529], [9.59, 10.506, 13.961], [11.186, 4.602, 13.984], [10.881, 11.083, 5.347], [13.649, 12.037, 2.917], [9.345, 7.392, 11.866], [13.549, 8.13, 6.464], [7.973, 7.095, 13.915], [3.878, 6.911, 7.387]], "Sb": [[14.026, 3.725, 10.87], [11.645, 8.009, 2.278], [1.269, 2.135, 9.855], [12.273, 3.653, 6.848], [7.084, 0.269, 1.156], [3.818, 1.466, 14.688], [10.056, 9.869, 11.346], [7.102, 13.667, 4.988], [5.631, 1.981, 4.014], [14.264, 13.427, 10.477], [12.689, 0.197, 12.225], [3.76, 3.251, 5.848], [5.758, 13.166, 12.678], [9.335, 14.914, 3.451], [8.195, 3.123, 1.266], [7.321, 10.565, 10.445], [1.155, 8.741, 9.554], [5.554, 3.729, 8.034], [1.081, 13.841, 0.167], [9.985, 14.425, 8.132], [13.621, 7.627, 12.958], [3.248, 7.182, 2.269], [10.617, 13.17, 11.792], [6.389, 0.931, 13.441], [0.397, 8.863, 14.9], [14.022, 9.922, 11.17], [13.547, 0.562, 3.905], [9.857, 7.188, 6.065], [11.272, 5.602, 11.518], [9.474, 3.464, 10.655], [2.589, 13.578, 3.865], [14.394, 0.393, 8.391], [4.566, 9.336, 8.347], [1.481, 4.965, 14.354], [1.815, 9.772, 5.204], [5.456, 14.542, 7.755]], "Te": [[8.505, 14.577, 10.637], [14.548, 13.176, 5.263], [8.595, 12.031, 6.756], [11.145, 0.688, 5.538], [4.913, 1.201, 10.016], [10.62, 12.471, 2.9], [0.693, 6.013, 11.695], [9.401, 9.195, 3.992], [11.953, 1.629, 9.357], [1.432, 0.738, 2.403], [8.012, 3.492, 4.042], [3.415, 5.318, 9.348], [11.919, 2.884, 2.359], [11.29, 8.908, 7.792], [3.497, 3.616, 12.895], [2.373, 4.458, 2.378], [9.034, 4.998, 8.342], [0.167, 10.466, 7.478], [4.121, 12.304, 14.786], [7.408, 8.754, 8.169], [12.08, 5.913, 4.848], [6.507, 11.821, 2.898], [6.814, 4.456, 11.444], [7.663, 9.34, 0.228], [1.381, 11.618, 1.929], [1.439, 0.266, 12.029], [9.106, 13.049, 14.309], [3.046, 0.49, 6.4], [13.617, 9.45, 3.933], [0.91, 11.099, 12.972], [1.82, 6.999, 5.73], [6.003, 6.74, 2.346], [14.759, 2.619, 14.283], [14.22, 5.112, 8.361], [3.037, 7.737, 14.418], [11.957, 12.465, 8.878], [5.841, 8.473, 11.633], [13.083, 13.904, 14.903], [2.732, 12.577, 9.252], [7.465, 1.387, 7.035], [4.512, 10.444, 5.76], [14.234, 6.366, 1.571], [9.685, 5.968, 0.702], [5.832, 5.82, 6.026], [10.314, 2.151, 13.628], [14.612, 2.621, 5.548], [12.006, 9.941, 0.113]]}}, "run_times": ["melt and quench on a learned NEP in LAMMPS, and an anneal on PET-MAD-S 1.6, 6 runs (100 atoms): 1,122 to 1,971 s each on 4 vCPUs (AMD EPYC).", "r²SCAN+rVV10 relaxation in VASP, 5 runs (100 atoms): 997 to 1,810 s each on 16 vCPUs (AMD EPYC, Intel Xeon).", "r²SCAN response to a field in VASP, 2 runs (100 atoms): 3,301 to 6,467 s each on 16 vCPUs (AMD EPYC).", "r²SCAN+rVV10 force constants in VASP (100 atoms): 1,087 s on 16 vCPUs (AMD EPYC).", "r²SCAN+rVV10 elastic constants in VASP, 5 runs (100 atoms): 1,529 to 2,137 s each on 16 vCPUs (AMD EPYC).", "HSE06 levels in VASP, 4 runs (100 atoms): 230 to 254 s each on 16 vCPUs (AMD EPYC, Intel Xeon).", "r²SCAN optical spectrum in VASP, 4 runs (100 atoms): 717 to 1,128 s each on 16 vCPUs (AMD EPYC).", "r²SCAN response to a field in VASP, with no result, 2 runs: 162 to 11,139 s each on 16 vCPUs (AMD EPYC)."]}